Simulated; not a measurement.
{"formula": "Sr2Ag4InBi3", "space_group": "P-4m2", "property": "relaxed structure and formation energy", "method": {"name": "r²SCAN+rVV10", "program": "our DFT code"}, "notes": ["A learned potential took the relaxation's first steps, and DFT finished it. No distortion of lower symmetry was looked for, except any that an order of spins or orbitals brings, so the crystal may be unstable against one.", "The values with spin–orbit coupling rest on a further run, with no atom moved. All the others leave it out. In our tests on six compounds, our DFT code and VASP differed by 0.01 eV per atom on average in the coupling's effect on the formation energy.", "The hull is built from a list of measured and predicted phases of these elements, in the same method. Most of those were relaxed by a learned potential and then loosely by DFT, which in a few left the potential's cell as it was.", "In our tests the cohesive energies of 22 transition metals missed by 0.4 eV per atom on average, and a compound carries its elements' errors in proportion.", "Without spin–orbit coupling, which lowers free atoms of Tl, Pb, Bi and Po, the cohesive energy is too high.", "The states at the Fermi level are averaged over about 0.1 eV.", "A label such as Ag1 counts that element's sites, in the structure's order.", "The formation energy is relative to fcc Sr (ferromagnetic in r²SCAN+rVV10, unlike the real metal; the moments lower that metal by about 8 meV per Sr atom), fcc Ag, fcc In and rhombohedral Bi.", "Our list of phases has no other structure of this formula, so none was compared."], "structure": {"cell": {"a": 4.655, "c": 12.403}, "sites": [["Sr", "2g", 0, 0.5, 0.2408], ["Ag", "1a", 0, 0, 0], ["Ag", "1b", 0.5, 0.5, 0], ["Ag", "2g", 0, 0.5, 0.6381], ["In", "1c", 0.5, 0.5, 0.5], ["Bi", "1d", 0, 0, 0.5], ["Bi", "2g", 0, 0.5, 0.8611]], "relaxed_in": "r²SCAN+rVV10", "before_relaxation": {"source": "a calculated one from the Alexandria database", "space_group": "P-4m2", "cell": {"a": 4.718, "c": 12.657}, "sites": [["Sr", "2g", 0, 0.5, 0.2408], ["Ag", "1a", 0, 0, 0], ["Ag", "1b", 0.5, 0.5, 0], ["Ag", "2g", 0, 0.5, 0.6397], ["In", "1c", 0.5, 0.5, 0.5], ["Bi", "1d", 0, 0, 0.5], ["Bi", "2g", 0, 0.5, 0.8621]]}}, "values": {"formation_energy_eV_per_atom": -0.378, "energy_above_hull_meV_per_atom": 79, "cohesive_energy_eV_per_atom": 3.06, "band_gap_eV": 0.0, "states_at_fermi_level_per_eV_per_atom": 0.24, "unenhanced_sommerfeld_coefficient_mJ_per_K2_per_mol_of_atoms": 0.58, "density_g_per_cm3": 8.33, "volume_Å3_per_atom": 26.88, "magnetic_order": "none", "formation_energy_with_spin_orbit_eV_per_atom": -0.367, "band_gap_with_spin_orbit_eV": 0.0, "states_at_fermi_level_with_spin_orbit_per_eV_per_atom": 0.24, "dimensions_of_bonding": 3, "is_polar": false, "nearest_neighbours_Å": {"Ag–Bi": 2.77, "Ag–In": 2.89, "Sr–Bi": 3.53}, "neighbours": {"Sr": "6 Bi (4 at 3.53 and 2 at 3.97 Å), 8 Ag (4 at 3.62 and 4 at 3.79 Å) and 2 In at 3.97 Å [1 more Bi at 4.71 Å]", "Ag1 and Ag2": "4 Bi at 2.90 Å, 4 Ag at 3.29 Å and 4 Sr at 3.79 Å", "Ag3": "3 Bi (1 at 2.77 and 2 at 2.89 Å), 2 In at 2.89 Å and 4 Sr at 3.62 Å", "In": "4 Ag at 2.89 Å, 4 Bi at 3.29 Å and 4 Sr at 3.97 Å [distorted cuboctahedron]", "Bi1": "4 Ag at 2.89 Å, 4 In at 3.29 Å and 4 Sr at 3.97 Å [distorted cuboctahedron]", "Bi2": "5 Ag (1 at 2.77 and 4 at 2.90 Å) and 4 Sr at 3.53 Å"}, "lowest_mixture_of_other_formulas": [{"formula": "Ag7In", "space_group": "Fm-3m", "share_of_atoms": 0.444, "formation_energy_eV_per_atom": -0.036, "structure_is_from": "Alexandria"}, {"formula": "Sr5In2Bi6", "space_group": "Pbam", "share_of_atoms": 0.289, "formation_energy_eV_per_atom": -0.859, "structure_is_from": "the Materials Project"}, {"formula": "SrBi2", "space_group": "P2_1/m", "share_of_atoms": 0.233, "formation_energy_eV_per_atom": -0.726, "structure_is_by_analogy": true}, {"formula": "SrAgBi", "space_group": "P6_3/mmc", "share_of_atoms": 0.033, "formation_energy_eV_per_atom": -0.714, "structure_is_from": "the Materials Project"}], "energy_above_that_mixture_meV_per_atom": 79}, "notes_on_the_results": {"notes": ["No lower state came from starting with parallel spins.", "Its electrons could fill whole bands, but these overlap the next by at least 1.50 eV."], "on_the_method": {"known_error": "On compounds with a large volume per atom in our tests, it missed measured formation enthalpies by 0.06 eV per atom and volumes by 1.7% on average. Its competing phases and elements may have used any of our builds. Put on one zero, their energies agreed within 0.13 meV per atom in nine of ten, but about one magnetic run in fifty ended in another state."}}, "run_times": {"relaxation_and_ground_state": ["The learned potential PET-MAD, first guess at the structure, which DFT may not use (10 atoms): 12 s on 4 vCPUs (Intel Xeon).", "Our DFT code, r²SCAN+rVV10 single point, 5 runs (10 atoms): from 11 s (128 k-points, light settings) to 26 s (324 k-points) on 4 vCPUs (AMD EPYC), summing to 90 s.", "Our DFT code, r²SCAN+rVV10 relaxation (10 atoms, 128 k-points, 5 steps): 14 s on 16 vCPUs (AMD EPYC).", "Our DFT code, r²SCAN+rVV10 single point with band energies (10 atoms, 196 k-points, bands at 107 k-points): 20 s on 16 vCPUs (AMD EPYC).", "Our DFT code, r²SCAN+rVV10 single point with density of states (10 atoms, 147 k-points, 1,176-point k-mesh for the density of states): 19 s on 16 vCPUs (AMD EPYC).", "Our DFT code, r²SCAN+rVV10+SOC single point with density of states (10 atoms, 147 k-points, 1,176-point k-mesh for the density of states): 61 s on 16 vCPUs (AMD EPYC).", "Together these used 37 vCPU-minutes."]}}